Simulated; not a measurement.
{"formula": "Sr3MgGe2", "space_group": "Ibam", "property": "band gap under pressure", "method": {"name": "r²SCAN, from cells of slightly less and more volume with the shape and atoms relaxed, at 0 K", "program": "dft", "known_error": "In our tests of r²SCAN on nine mostly stiff crystals without moments, the gap's dE/d ln V was on average 1.0 eV from the measured one and its dE/dP 7 meV per GPa, though a soft crystal's error per GPa can be many times that."}, "caution": "Some of these results are doubtful; see the notes after them.", "values": {"gap_slope_with_pressure_meV_per_GPa": null, "gap_slope_with_log_volume_eV": null, "least_direct_gap_slope_with_log_volume_eV": -3.35, "hydrostatic_bulk_modulus_GPa": 29.6}, "structure": {"cell": {"a": 7.493, "b": 14.792, "c": 6.805}, "sites": [["Sr", "4a", 0, 0, 0.25], ["Sr", "8j", 0.1779, 0.3161, 0], ["Mg", "4b", 0.5, 0, 0.25], ["Ge", "8j", 0.2195, 0.6097, 0]], "relaxed_in": "r²SCAN", "starting_structure": "a calculated one from the Alexandria database"}, "ground_state": {"method": "r²SCAN", "program": "dft", "energy_above_hull_meV_per_atom": 70, "band_gap_eV": 0.71, "magnetic_order": "none"}, "notes_on_the_results": {"notes": ["With 2% less and more volume (steps of 0.02 in ln V), and the shape and atoms relaxed, the pressure changes by +0.60 and −0.58 GPa, which is a bulk modulus of 29.6 GPa. Each 1% of volume changes a by 0.55%, b by 0.05% and c by 0.40%.", "The r²SCAN gap changes by −1 meV when squeezed and by −12 meV when stretched. Those make no single slope, as the bottom of the conduction bands moves to another k-point when stretched. The squeezed side alone gives a dE/d ln V of 0.05 eV and the stretched side −0.61, and neither counts as a result.", "The least direct gap changes by +69 meV when squeezed and by −65 meV when stretched, so its dE/d ln V is −3.35 eV and its dE/dP is 113.3 meV per GPa.", "The remaining notes are on the crystal's structure and ground state.", "At its size, the gap in r²SCAN is typically 20 to 40% too narrow, by our tests, and can be under half the real one."]}, "run_times": {"this_property": ["r²SCAN relaxation in a fixed cell, 8 runs (12 atoms, 120 k-points): from 8 s (1 step) to 30 s (4 steps) on 16 vCPUs (AMD EPYC), summing to 1.8 min.", "r²SCAN single point with band energies, 3 runs (12 atoms, 72 k-points): from 20 s (bands at 27 k-points) to 22 s (bands at 26 k-points) on 4 vCPUs (AMD EPYC), summing to 64 s.", "Together these used 33 vCPU-minutes."]}}